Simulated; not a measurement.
{"formula": "Hf3Fe2Ru", "space_group": "P4/mmm", "property": "altermagnetism and spin splitting", "method": {"name": "r²SCAN", "program": "dft", "known_error": "Its classing of a given order agreed with a second analysis for all 137 antiferromagnets in our tests, so it is as sure as the calculated order and structure."}, "notes": ["In the calculated order, spins are opposed in all of the Fe–Fe pairs at 3.11 Å and in none at 3.18 Å. The real crystal's pattern can be another.", "The values leave out spin–orbit coupling.", "The remaining notes are on the crystal's structure and ground state.", "r²SCAN puts the magnetic metals Cr, Fe and Co too low in energy beside many of their compounds, so one that has been made can seem unstable, most of all where that element is among its competing phases.", "r²SCAN can give a metal moments that are too large, or that the real one lacks, and can choose the wrong order."], "values": {"is_altermagnet": false, "largest_spin_moment_within_a_sphere_μB": 1.11}, "structure": {"cell": {"a": 3.183, "c": 9.449}, "sites": [["Hf", "1a", 0, 0, 0], ["Hf", "2g", 0, 0, 0.3271], ["Fe", "2h", 0.5, 0.5, 0.1645], ["Ru", "1d", 0.5, 0.5, 0.5]], "relaxed_in": "r²SCAN", "starting_structure": "a calculated one from the Alexandria database"}, "ground_state": {"method": "r²SCAN", "program": "dft", "energy_above_hull_meV_per_atom": 42, "magnetic_order": "antiferromagnetic"}, "notes_on_the_results": {"notes": ["It isn't an altermagnet, since an inversion takes one spin's atoms to the other's, which makes the two spins' bands the same at every k-point. None of the orders that were searched is one."]}}